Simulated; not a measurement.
{"material": "amorphous SiO₂/largely crystalline HfO₂ with an oxide layer of 75% Sm and 25% Ti", "family": "dipole layers between amorphous silica and largely crystalline hafnia", "design": {"dopant": "Ti", "codopant": "Sm", "share": 75}, "added_cations_1e14_per_cm2": {"Sm": 5.44, "Ti": 1.81}, "method": "Learned potentials made this structure. NEP89 quenched the two films, and PET-MAD relaxed them, and then, with every mass set to 25 u, melted the middle of the stack at 5000 K, held it at 3200 K for 4.5 ps, cooled it to 1400 K in 9 ps and then to 100 K, and relaxed it. r²SCAN in our DFT code at 500 eV (PAW, Γ point, dipole correction) then relaxed it for up to 12 steps, towards 0.12 eV/Å. Atoms tagged 0 stayed where the potentials put them, and those tagged 2 moved as one body. The undoped stacks' and crystalline oxides' values were calculated beforehand in our DFT code, with the same PAW files. A threshold shift is the vacuum step of a blank, which is the same stack with a layer of HfO₂, less this stack's. The learned potential is poor for open 4f shells, so it melted Y in place of Sm, and only the DFT relaxation tells the two apart. There Sm is trivalent, with its 4f electrons held in the core, so their levels are left out of the gap.", "check_against_measurements": "This method missed its check: for six elements, differences between mean shifts were 0.32 V off, where 0.25 was allowed and predicting no change gives 0.44. That supports a large change's direction, and not its size. The other quantities are unchecked. No measured shift was compared for Sm. Measured with Ti alone, in other stacks: about +0.25 V for 1 nm of its oxide (Maeng et al., Applied Physics Letters 96, 082905, 2010).", "limits": "There is no silicon channel, gate metal or fixed charge, and the layer was put at the interface by hand. The potentials have no explicit long-range electrostatics. PET-MAD's energies favour large dipoles more than r²SCAN's do, so it probably exaggerates differences between layers. The slab's free faces can set its gap. The melt's height is fixed by an assumed volume for each oxide, which the added thickness mostly repeats.", "note": "This is one small glass. Its step scatters from glass to glass by 0.6 to 1.2 V, depending on the layer, so only the mean of many is a prediction. A state's shares are as our DFT code divides it among the atoms, and another division would give other shares.", "caution": "Some of these results are doubtful; see the notes after them.", "zero_of_the_shifts": "The blank only adds HfO₂ to HfO₂, which should shift nothing, yet its vacuum step lies 0.26 ± 0.05 V from that of the stack with no layer, for an unknown cause. So the zero of these shifts is unsure by about that much, and those from the blank were mostly more negative than the measured ones.", "threshold_shift_of_all_cells_V": {"mean": -0.375, "standard_error": 0.073, "cells": 128, "mean_from_the_stack_with_no_layer": -0.11}, "r2SCAN": {"vacuum_step_hafnia_less_silica_eV": -1.544, "slab_gap_eV": 3.985, "highest_filled_state_shares": {"O": 0.95, "Si": 0.04, "Hf": 0.0, "Sm": 0.02, "Ti": 0.0}, "lowest_empty_state_shares": {"O": 0.24, "Si": 0.0, "Hf": 0.04, "Sm": 0.03, "Ti": 0.68}, "threshold_shift_V": -0.455, "largest_force_left_eV_per_angstrom": 0.116, "dopants": {"Sm": {"effective_coordination_number": 5.11, "oxygen_bond_angstrom": 2.318, "share_of_its_oxygens_on_Si": 0.23, "share_of_its_oxygens_on_Hf": 0.55}, "Ti": {"effective_coordination_number": 4.09, "oxygen_bond_angstrom": 1.847, "share_of_its_oxygens_on_Si": 0.0, "share_of_its_oxygens_on_Hf": 0.56}}, "Si_O_Si_bridges": 46, "oxygens_on_one_Si": 4, "O_O_bonds": 0}, "HSE06_on_that_structure": {"vacuum_step_hafnia_less_silica_eV": -1.635, "slab_gap_eV": 5.286}, "structure_from_the_learned_potentials": {"cell_angstrom": [10.5, 10.5, 29.0], "elements": "O O O O Si O O Si O O O Si O O Si O O Si O O O O O O O O O O Si O Si O Si O O Si O Si O O O O Si O Si O O Si O O Si Si Si O O Si O O O O O Si Si O Si Si O Si Si Si O O O O O O O O O O O Hf Hf O Hf Hf O O O O O O O O O O O O O Hf O Hf O Hf O O O Hf O O O O Hf O O O O O Hf O Hf O Hf Hf Hf Hf Hf Hf Hf Hf O O O Hf Hf O O Hf O O O Hf O Hf O O Sm Ti Sm O O O O O Sm Sm O Ti O O Sm Sm O O O", "tags": "101111010100111100110011010010011000100010010101010101110000000101001001112111112221212111222121222222121211122211112212112111112122122222221112111111111111111111111", "positions_angstrom": [[1.288, 1.991, 9.708], [8.316, 8.392, 5.313], [4.997, 4.011, 11.625], [1.653, 0.469, 11.858], [1.422, 1.997, 11.331], [8.942, 5.222, 12.761], [6.318, 6.711, 5.134], [4.255, 2.503, 11.496], [1.421, 1.264, 5.388], [6.579, 0.584, 10.097], [6.534, 1.057, 5.813], [5.37, 5.598, 5.826], [4.566, 9.418, 10.188], [4.52, 5.127, 9.388], [9.034, 8.864, 12.614], [0.048, 2.62, 11.899], [9.181, 1.003, 5.455], [1.27, 0.757, 8.685], [9.182, 8.947, 14.226], [9.168, 1.036, 10.298], [0.269, 9.429, 5.589], [5.67, 9.144, 5.621], [8.247, 7.551, 12.137], [3.304, 7.424, 9.014], [2.613, 5.385, 7.429], [6.834, 5.632, 11.007], [7.86, 4.992, 7.991], [8.038, 2.604, 7.171], [5.246, 5.426, 10.82], [3.978, 0.631, 5.589], [2.709, 4.539, 6.045], [9.192, 6.062, 10.08], [3.746, 8.043, 10.466], [3.137, 3.019, 6.342], [5.168, 0.045, 7.887], [8.206, 8.943, 8.213], [1.172, 9.875, 9.543], [0.126, 0.5, 5.972], [1.202, 4.577, 5.453], [2.591, 0.856, 7.758], [2.69, 2.886, 11.737], [9.595, 8.329, 7.635], [6.825, 8.054, 5.896], [4.558, 6.864, 11.267], [2.78, 1.459, 6.258], [4.309, 1.638, 10.07], [8.992, 4.563, 5.651], [8.346, 6.048, 11.512], [10.44, 6.802, 5.661], [4.943, 1.732, 12.698], [10.389, 5.257, 6.134], [1.284, 9.557, 11.144], [3.793, 6.082, 8.27], [10.46, 8.977, 11.858], [9.343, 3.563, 9.678], [7.972, 10.494, 10.601], [3.939, 5.173, 5.157], [8.042, 10.459, 7.648], [7.034, 8.044, 7.525], [0.086, 0.824, 7.584], [4.993, 6.322, 7.227], [9.786, 8.22, 6.019], [7.77, 4.099, 6.641], [8.207, 9.08, 9.802], [9.235, 4.966, 8.86], [5.102, 0.304, 9.516], [6.305, 4.276, 5.983], [5.329, 0.082, 6.264], [9.201, 2.562, 10.943], [7.97, 1.132, 6.536], [10.423, 5.112, 7.768], [2.436, 8.437, 11.328], [7.147, 5.24, 17.882], [9.686, 5.395, 18.278], [5.746, 7.046, 23.811], [9.872, 7.054, 20.188], [4.62, 3.52, 20.187], [7.07, 1.66, 17.927], [4.705, 0.014, 20.299], [4.347, 8.804, 18.25], [8.509, 1.794, 22.049], [1.789, 8.791, 23.438], [4.375, 0.043, 22.338], [1.938, 2.047, 17.87], [9.622, 3.545, 22.338], [6.011, 5.275, 19.756], [5.787, 5.289, 21.855], [7.918, 2.694, 11.863], [1.86, 8.5, 17.805], [7.067, 7.084, 19.721], [8.188, 7.041, 23.864], [2.936, 0.042, 23.862], [3.26, 5.293, 22.05], [1.898, 7.015, 19.903], [0.495, 7.044, 23.81], [4.696, 3.302, 16.493], [5.746, 3.542, 23.813], [0.538, 8.791, 21.853], [2.936, 3.542, 23.866], [1.788, 5.292, 23.438], [8.187, 0.042, 23.862], [7.041, 8.791, 23.439], [9.776, 8.721, 18.23], [1.789, 1.79, 23.438], [1.942, 5.211, 18.018], [0.537, 5.293, 21.851], [9.9, 0.022, 20.153], [0.725, 8.736, 19.703], [4.6, 7.07, 20.17], [3.259, 1.794, 22.049], [8.511, 8.792, 22.049], [8.508, 5.293, 22.048], [8.427, 7.07, 18.242], [7.124, 3.518, 19.789], [9.806, 1.834, 18.272], [7.177, 9.056, 17.914], [8.187, 3.544, 23.865], [5.787, 1.784, 21.856], [3.318, 7.066, 18.451], [0.536, 1.783, 21.854], [3.386, 3.457, 18.515], [7.18, 0.056, 19.977], [7.039, 1.79, 23.44], [5.833, 8.896, 19.68], [2.926, 10.447, 17.641], [0.638, 5.303, 19.745], [0.78, 1.796, 19.722], [8.588, 3.629, 18.292], [4.374, 3.544, 22.342], [5.928, 1.697, 19.789], [2.936, 7.042, 23.863], [5.787, 8.79, 21.855], [1.507, 0.059, 16.183], [9.625, 0.043, 22.336], [7.039, 5.292, 23.44], [3.259, 8.792, 22.048], [0.496, 3.544, 23.807], [4.374, 7.044, 22.339], [5.746, 0.043, 23.811], [0.495, 0.043, 23.81], [9.867, 3.579, 20.116], [8.575, 0.06, 18.498], [4.504, 0.212, 16.341], [9.625, 7.043, 22.336], [6.802, 4.692, 14.706], [4.524, 5.288, 18.358], [0.179, 8.81, 16.096], [1.816, 5.49, 16.136], [6.599, 2.831, 13.452], [1.918, 3.534, 19.947], [6.689, 1.26, 15.179], [4.414, 1.651, 18.409], [8.201, 7.25, 16.218], [3.476, 6.376, 16.229], [7.458, 9.552, 15.583], [5.51, 5.281, 16.264], [9.165, 3.565, 16.3], [5.556, 1.641, 16.577], [0.465, 6.574, 15.615], [9.11, 10.488, 16.442], [0.387, 2.072, 16.238], [8.903, 5.406, 14.938], [1.857, 0.019, 19.498], [8.037, 10.102, 12.188], [1.534, 3.86, 15.536]]}, "structure_after_r2SCAN": {"cell_angstrom": [10.5, 10.5, 29.0], "elements": "O O O O Si O O Si O O O Si O O Si O O Si O O O O O O O O O O Si O Si O Si O O Si O Si O O O O Si O Si O O Si O O Si Si Si O O Si O O O O O Si Si O Si Si O Si Si Si O O O O O O O O O O O Hf Hf O Hf Hf O O O O O O O O O O O O O Hf O Hf O Hf O O O Hf O O O O Hf O O O O O Hf O Hf O Hf Hf Hf Hf Hf Hf Hf Hf O O O Hf Hf O O Hf O O O Hf O Hf O O Sm Ti Sm O O O O O Sm Sm O Ti O O Sm Sm O O O", "tags": "101111010100111100110011010010011000100010010101010101110000000101001001112111112221212111222121222222121211122211112212112111112122122222221112111111111111111111111", "positions_angstrom": [[1.293, 1.972, 9.727], [8.316, 8.392, 5.313], [4.898, 4.048, 11.6], [1.58, 0.422, 11.882], [1.391, 1.955, 11.346], [8.879, 5.02, 12.536], [6.318, 6.711, 5.134], [4.217, 2.49, 11.494], [1.421, 1.264, 5.388], [6.551, 0.596, 10.049], [6.534, 1.057, 5.813], [5.37, 5.598, 5.826], [4.524, 9.442, 10.19], [4.483, 5.114, 9.375], [8.983, 8.85, 12.518], [-0.007, 2.556, 11.883], [9.181, 1.003, 5.455], [1.27, 0.757, 8.685], [9.118, 9.008, 14.108], [9.199, 0.984, 10.207], [0.269, 9.429, 5.589], [5.67, 9.144, 5.621], [8.254, 7.448, 12.19], [3.303, 7.429, 9.007], [2.613, 5.385, 7.429], [6.782, 5.623, 10.926], [7.86, 4.992, 7.991], [8.038, 2.604, 7.171], [5.19, 5.443, 10.791], [3.978, 0.631, 5.589], [2.709, 4.539, 6.045], [9.161, 6.108, 10.021], [3.723, 8.06, 10.45], [3.137, 3.019, 6.342], [5.168, 0.045, 7.887], [8.206, 8.943, 8.213], [1.201, 9.864, 9.524], [0.126, 0.5, 5.972], [1.202, 4.577, 5.453], [2.591, 0.856, 7.758], [2.65, 2.828, 11.793], [9.595, 8.329, 7.635], [6.825, 8.054, 5.896], [4.538, 6.885, 11.26], [2.78, 1.459, 6.258], [4.262, 1.645, 10.057], [8.992, 4.563, 5.651], [8.3, 6.002, 11.415], [10.44, 6.802, 5.661], [4.984, 1.776, 12.665], [10.389, 5.257, 6.134], [1.254, 9.526, 11.112], [3.793, 6.082, 8.27], [10.403, 8.918, 11.749], [9.409, 3.57, 9.649], [7.944, 10.519, 10.539], [3.939, 5.173, 5.157], [8.042, 10.459, 7.648], [7.034, 8.044, 7.525], [0.086, 0.824, 7.584], [4.993, 6.322, 7.227], [9.786, 8.22, 6.019], [7.77, 4.099, 6.641], [8.165, 9.064, 9.801], [9.235, 4.966, 8.86], [5.067, 0.32, 9.499], [6.305, 4.276, 5.983], [5.329, 0.082, 6.264], [9.2, 2.516, 10.85], [7.97, 1.132, 6.536], [10.423, 5.112, 7.768], [2.415, 8.421, 11.337], [7.053, 5.568, 17.674], [9.577, 5.808, 17.918], [5.651, 7.451, 23.472], [9.766, 7.456, 19.857], [4.52, 3.936, 19.859], [7.034, 2.127, 17.649], [4.598, 0.418, 19.931], [4.314, 9.169, 17.903], [8.414, 2.199, 21.71], [1.694, 9.196, 23.099], [4.28, 0.448, 21.999], [1.866, 2.492, 17.558], [9.528, 3.949, 21.999], [5.892, 5.654, 19.438], [5.692, 5.694, 21.516], [7.835, 2.58, 11.62], [1.819, 8.954, 17.549], [6.956, 7.494, 19.387], [8.093, 7.445, 23.525], [2.841, 0.447, 23.523], [3.165, 5.698, 21.711], [1.791, 7.415, 19.585], [0.4, 7.449, 23.471], [4.749, 3.76, 16.112], [5.651, 3.947, 23.474], [0.443, 9.195, 21.514], [2.842, 3.947, 23.527], [1.693, 5.697, 23.099], [8.092, 0.446, 23.523], [6.946, 9.196, 23.1], [9.684, 9.09, 17.882], [1.694, 2.195, 23.099], [1.836, 5.624, 17.685], [0.442, 5.698, 21.512], [9.814, 0.406, 19.812], [0.635, 9.15, 19.371], [4.499, 7.474, 19.846], [3.164, 2.198, 21.71], [8.416, 9.196, 21.71], [8.413, 5.698, 21.709], [8.287, 7.45, 17.92], [7.032, 3.896, 19.555], [9.738, 2.231, 17.96], [7.113, 9.494, 17.603], [8.092, 3.948, 23.526], [5.692, 2.189, 21.517], [3.222, 7.475, 18.15], [0.441, 2.188, 21.515], [3.279, 3.901, 18.2], [7.098, 0.475, 19.646], [6.944, 2.195, 23.101], [5.763, 9.312, 19.351], [2.969, 10.868, 17.362], [0.518, 5.73, 19.4], [0.721, 2.212, 19.386], [8.469, 4.002, 18.026], [4.279, 3.948, 22.003], [5.849, 2.116, 19.467], [2.842, 7.447, 23.524], [5.692, 9.195, 21.516], [1.629, 0.505, 15.855], [9.53, 0.448, 21.998], [6.944, 5.697, 23.101], [3.164, 9.197, 21.709], [0.401, 3.949, 23.468], [4.28, 7.449, 22.0], [5.652, 0.448, 23.472], [0.4, 0.447, 23.471], [9.772, 3.995, 19.778], [8.514, 0.472, 18.169], [4.582, 0.585, 16.081], [9.53, 7.448, 21.997], [6.7, 5.218, 14.287], [4.411, 5.7, 18.034], [0.24, 9.274, 15.788], [1.738, 5.93, 15.814], [6.614, 3.212, 13.25], [1.832, 3.966, 19.633], [6.732, 1.698, 14.972], [4.342, 2.112, 18.067], [7.668, 7.478, 15.967], [3.351, 6.877, 15.929], [7.265, 9.94, 15.28], [5.535, 5.937, 15.908], [8.981, 3.938, 16.009], [5.538, 2.114, 16.291], [0.356, 6.995, 15.388], [9.067, 10.907, 16.103], [0.299, 2.468, 15.856], [8.865, 5.793, 14.671], [1.778, 0.448, 19.179], [7.976, 10.077, 12.113], [1.412, 4.331, 15.159]]}, "notes_on_the_results": {"known_limit": "Where our DFT code holds a lanthanide's 4f shell in the core, it uses pslibrary's PAW files with an added f projector. That projector was set by agreement with VASP, so a repeat in VASP isn't wholly independent. "}, "run_times": ["melt and quench of 2 cells with the learned potential PET-MAD, 64 runs (165 atoms): 2,816 to 5,030 s each on 4 vCPUs (AMD EPYC, Intel Xeon).", "r²SCAN relaxation in our DFT code, 128 runs (165 atoms): 167 to 1,316 s each on 16 vCPUs (AMD EPYC, Intel Xeon).", "HSE06 single point in our DFT code, 4 runs (165 atoms): 504 to 948 s each on 16 vCPUs (AMD EPYC, Intel Xeon)."]}